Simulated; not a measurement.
{"formula": "K2PbS2", "space_group": "P2_1/c", "property": "relaxed structure and formation energy", "method": {"name": "r²SCAN+rVV10", "program": "dft"}, "notes": ["A learned potential took the relaxation's first steps, and DFT finished it. No distortion of lower symmetry was looked for, except any that an order of spins or orbitals brings, so the crystal may be unstable against one.", "The values with spin–orbit coupling rest on a further run, with no atom moved. All the others leave it out. In our tests on four compounds of Pb, formation energies lay 0.12 eV per atom below measured enthalpies on average without the coupling, and 0.03 below with it.", "The hull is built from a list of measured and predicted phases of these elements, in the same method. Most of those were relaxed by a learned potential and then loosely by DFT, which in a few left the potential's cell as it was.", "Without spin–orbit coupling, which lowers free atoms of Tl, Pb, Bi and Po, the cohesive energy is too high.", "A label such as K1 counts that element's sites, in the structure's order.", "The formation energy is relative to bcc K, fcc Pb and orthorhombic S₈.", "Our list of phases has no other structure of this formula, so none was compared.", "With spin–orbit coupling a gap in r²SCAN+rVV10 is usually too narrow, so it needn't be nearer the real one than the gap without."], "caution": "Some of these results are doubtful; see the notes after them.", "structure": {"cell": {"a": 10.554, "b": 7.927, "c": 7.704, "beta": 104.45}, "sites": [["K", "4e", 0.0305, 0.2384, 0.0128], ["K", "4e", 0.3139, 0.6528, 0.0063], ["Pb", "4e", 0.3572, 0.1565, 0.9392], ["S", "4e", 0.1468, 0.5343, 0.2838], ["S", "4e", 0.4631, 0.5406, 0.7188]], "relaxed_in": "r²SCAN+rVV10", "before_relaxation": {"source": "a calculated one from the Open Quantum Materials Database", "space_group": "P2_1/c", "cell": {"a": 10.758, "b": 8.098, "c": 7.79, "beta": 103.8}, "sites": [["K", "4e", 0.0265, 0.2408, 0.0101], ["K", "4e", 0.3188, 0.6553, 0.0136], ["Pb", "4e", 0.3576, 0.1508, 0.9396], ["S", "4e", 0.147, 0.5313, 0.2848], ["S", "4e", 0.4623, 0.5405, 0.7203]]}}, "values": {"formation_energy_eV_per_atom": -1.064, "energy_above_hull_meV_per_atom": 18, "cohesive_energy_eV_per_atom": 3.28, "band_gap_eV": 1.69, "gap_is_direct": true, "least_direct_gap_eV": 1.69, "density_g_per_cm3": 3.72, "volume_Å3_per_atom": 31.21, "magnetic_order": "none", "formation_energy_with_spin_orbit_eV_per_atom": -1.034, "band_gap_with_spin_orbit_eV": 1.55, "least_direct_gap_with_spin_orbit_eV": 1.55, "dimensions_of_bonding": 3, "is_polar": false, "nearest_neighbours_Å": {"Pb–S": 2.66, "K–S": 3.13}, "neighbours": {"K1": "4 S at 3.14 to 3.22 Å [KS₄, with angles of 97 to 136°]", "K2": "5 S at 3.13 to 3.27 Å", "Pb": "3 S (1 at 2.66, 1 at 2.67 and 1 at 2.71 Å) [PbS₃ trigonal pyramid]", "S1": "1 Pb at 2.71 Å and 6 K at 3.14 to 3.27 Å", "S2": "2 Pb at 2.66 and 2.67 Å (92° apart) and 3 K (1 at 3.13, 1 at 3.14 and 1 at 3.15 Å)"}, "shortest_distances_of_other_pairs_Å": {"K–Pb": 3.69, "K–K": 3.7, "Pb–Pb": 3.84}, "lowest_mixture_of_other_formulas": [{"formula": "K4PbS3", "space_group": "Pbca", "share_of_atoms": 0.533, "formation_energy_eV_per_atom": -1.161, "structure_is_by_analogy": true}, {"formula": "K2Pb2S3", "space_group": "Fdd2", "share_of_atoms": 0.467, "formation_energy_eV_per_atom": -0.993, "structure_is_from": "our own calculations"}], "energy_above_that_mixture_meV_per_atom": 18}, "notes_on_the_results": {"notes": ["Through its 3 S, Pb shares an edge with 1 Pb. That count leaves out K.", "The relaxed crystal is itself among the listed phases, one from OQMD.", "No moments survive from a start with parallel spins.", "The band gap is direct, at Γ.", "Spin–orbit coupling narrows the gap in r²SCAN+rVV10 little, if at all. In our tests on such compounds of Pb, Bi or Po, that gap was typically 20 to 30% narrower than HSE06's, which may itself be too wide."], "on_the_method": {"known_error": "On compounds with a large volume per atom in our tests, it missed measured formation enthalpies by 0.06 eV per atom and volumes by 1.7% on average. Its competing phases and elements may have used any of our builds. Put on one zero, their energies agreed within 0.13 meV per atom in nine of ten, but about one magnetic run in fifty ended in another state."}}, "run_times": {"relaxation_and_ground_state": ["The learned potential PET-MAD, first guess at the structure, which DFT may not use (20 atoms): 17 s on 4 vCPUs (AMD EPYC).", "r²SCAN+rVV10 single point, 2 runs (20 atoms): 13 s (60 k-points) and 24 s (18 k-points, spin-polarised) on 16 vCPUs.", "r²SCAN+rVV10 single point (20 atoms, 12 k-points): 11 s on 4 vCPUs (Intel Xeon).", "r²SCAN+rVV10 relaxation (20 atoms, 18 k-points, 6 steps): 12 s on 16 vCPUs (Intel Xeon).", "r²SCAN+rVV10 single point with band energies, 2 runs (20 atoms, 18 k-points): 9 s (bands at 5 k-points) and 22 s (bands at 68 k-points) on 16 vCPUs (Intel Xeon).", "r²SCAN+rVV10+SOC single point with band energies, 2 runs (20 atoms, 12 k-points): 26 s (bands at 12 k-points) and 29 s (with a search for the band edges over many further k-points) on 16 vCPUs (Intel Xeon).", "Together these used 38 vCPU-minutes."]}}